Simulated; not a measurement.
{"formula": "CaCuTeO5", "space_group": "C2/c", "property": "altermagnetism and spin splitting", "method": {"name": "r²SCAN+U (U = 3 eV on Cu)", "program": "dft", "known_error": "Its classing of a given order agreed with a second analysis for all 137 antiferromagnets in our tests, so it is as sure as the calculated order and structure."}, "notes": ["In the calculated order, spins are opposed in all of the Cu–Cu pairs at 4.11 Å and in none at 4.94 Å. The real crystal's pattern can be another.", "The values leave out spin–orbit coupling.", "The remaining notes are on the crystal's structure and ground state.", "In our tests on ten oxides and oxychlorides of divalent Cu, the gap in r²SCAN with a U missed measured ones by 0.4 eV on average, and was from 1.0 too narrow to 0.4 too wide.", "r²SCAN+U can choose the wrong magnetic order, or give one to a crystal that really has none."], "structure": {"cell": {"a": 6.231, "b": 9.341, "c": 7.368, "beta": 111.09}, "sites": [["Ca", "4e", 0, 0.3277, 0.25], ["Cu", "4e", 0, 0.6765, 0.25], ["Te", "4a", 0, 0, 0], ["O", "4e", 0, 0.0723, 0.25], ["O", "8f", 0.0751, 0.1949, 0.579], ["O", "8f", 0.1795, 0.467, 0.9307]], "relaxed_in": "r²SCAN+U (U = 3 eV on Cu)", "starting_structure": "a calculated one from the Alexandria database"}, "values": {"is_altermagnet": false, "largest_spin_moment_within_a_sphere_μB": 0.71}, "ground_state": {"method": "r²SCAN+U", "program": "dft", "energy_above_hull_meV_per_atom": 43, "magnetic_order": "antiferromagnetic"}, "notes_on_the_results": {"notes": ["It isn't an altermagnet, since a translation takes one spin's atoms to the other's, which makes the two spins' bands the same at every k-point. None of the orders that were searched is one."]}}